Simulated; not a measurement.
{"series": "Capture at the levels of Sc_Al in α-Al₂O₃", "what_changes": "the charge", "about": "These values are gathered from the members' own records, and the series may have further members that aren't given here. A pair of members is compared in the methods that have both. The methods disagree on it if two put it in opposite orders, each by more than any stated margin, and it's otherwise too close to tell if one is within that margin. Signs are counted likewise. A percentage is null where the mean size is within the margin. Agreement between methods doesn't show that they're right.", "quantities": [{"quantity": "the level above the valence band, in eV", "methods_and_checks": ["DFT, in supercells of 120 to 224 sites, with the screened hybrid HSE06, r²SCAN with 1/ε∞ of exact exchange (DD-r²SCAN), the middle-range hybrid HISS and plain r²SCAN. Each has its own band edges and its own curves, along the line between the two charges' minima. A small v is a vacancy. HSE06's levels passed their lab check, missing 55 measured ones, mostly in Si, Ge and GaN, by 0.13 eV on average (10% of the gap), while HISS's and r²SCAN's failed it. HSE06's differences within a host missed by 0.14 eV, nearly their own mean size, its only three in oxides were about 0.4 eV too shallow, and no gate oxide or silicon nitride was checked."], "members": [{"member": "(+1/0)", "HSE06": 0.18, "DD-r²SCAN": 1.14, "HISS": 0.59}, {"member": "(0/-1)", "HSE06": 7.65, "DD-r²SCAN": 8.65, "HISS": 8.2, "r²SCAN": 6.87}], "agreement": {"margin": 0.03, "all methods": {"on_each_member's_sign": {"agree": 2, "disagree": 0}, "on_each_pair's_order": {"agree": 1, "disagree": 0}}, "DD-r²SCAN against HSE06": {"on_each_member's_sign": {"agree": 2, "disagree": 0}, "on_each_pair's_order": {"agree": 1, "disagree": 0}, "mean_difference": 0.98, "mean_absolute_difference_as_percent_of_the_mean_size": 25.0, "mean_absolute_difference_in_changes_between_members_as_percent_of_their_mean_size": 0.5}, "HISS against HSE06": {"on_each_member's_sign": {"agree": 2, "disagree": 0}, "on_each_pair's_order": {"agree": 1, "disagree": 0}, "mean_difference": 0.48, "mean_absolute_difference_as_percent_of_the_mean_size": 12.3, "mean_absolute_difference_in_changes_between_members_as_percent_of_their_mean_size": 1.9}}}, {"quantity": "the mean of the two charges' relaxation energies, in eV", "methods_and_checks": ["DFT, in supercells of 120 to 224 sites, with the screened hybrid HSE06, r²SCAN with 1/ε∞ of exact exchange (DD-r²SCAN), the middle-range hybrid HISS and plain r²SCAN. Each has its own band edges and its own curves, along the line between the two charges' minima. A small v is a vacancy. These missed their lab check: 20 in HSE06, mostly in GaN, were too large by 0.17 eV on average (53% of their mean), as an offset and not a factor, though changes within a host were good to 28%."], "members": [{"member": "(+1/0)", "note": "HSE06's, DD-r²SCAN's and HISS's rest on an extended curve.", "HSE06": 1.45, "DD-r²SCAN": 1.73, "HISS": 1.79}, {"member": "(0/-1)", "note": "HSE06's and r²SCAN's rest on an extended curve.", "HSE06": 1.12, "DD-r²SCAN": 1.23, "HISS": 1.24, "r²SCAN": 1.03}], "agreement": {"margin": 0.03, "all methods": {"on_each_member's_sign": {"agree": 2, "disagree": 0}, "on_each_pair's_order": {"agree": 1, "disagree": 0}}, "DD-r²SCAN against HSE06": {"on_each_member's_sign": {"agree": 2, "disagree": 0}, "on_each_pair's_order": {"agree": 1, "disagree": 0}, "mean_difference": 0.195, "mean_absolute_difference_as_percent_of_the_mean_size": 15.2, "mean_absolute_difference_in_changes_between_members_as_percent_of_their_mean_size": 51.5}, "HISS against HSE06": {"on_each_member's_sign": {"agree": 2, "disagree": 0}, "on_each_pair's_order": {"agree": 1, "disagree": 0}, "mean_difference": 0.23, "mean_absolute_difference_as_percent_of_the_mean_size": 17.9, "mean_absolute_difference_in_changes_between_members_as_percent_of_their_mean_size": 66.7}}}]}